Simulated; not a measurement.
{"formula": "Sn3SbF9", "space_group": "Pbcm", "property": "lattice thermal conductivity", "of": {"temperature_K": 600}, "method": {"name": "the phonons' Boltzmann equation with three-phonon, four-phonon and isotope scattering, and wave-like tunnelling between branches, on forces from r²SCAN", "program": "The DFT code, phono3py 4.13 and FourPhonon 1.3, with our own scripts for the force constants", "known_error": "In our tests near 300 K, some in PBEsol, crystals that were too anharmonic for this method or had imaginary modes came out at 0.3 to 4 times the measured value."}, "notes": ["The crystal is taken as perfectly ordered, and any mixing of its elements on one kind of site, as in a solid solution, would usually lower the conductivity, and greatly if their masses differ widely.", "An element's sites are numbered in the order in which the structure lists them.", "Wavevectors q are in the reciprocal axes of the conventional cell.", "The values leave out spin–orbit coupling.", "The remaining notes are on the crystal's structure and ground state.", "The gap of a halide in r²SCAN is typically 25 to 35% too narrow, by our tests."], "caution": "Some of these results are doubtful; see the notes after them.", "structure": {"cell": {"a": 4.699, "b": 9.237, "c": 20.9}, "sites": [["Sn", "4c", 0.056, 0.25, 0], ["Sn", "8e", 0.4845, 0.5138, 0.1206], ["Sb", "4d", 0.0644, 0.7465, 0.25], ["F", "4d", 0.173, 0.4184, 0.25], ["F", "8e", 0.1979, 0.0432, 0.0519], ["F", "8e", 0.2154, 0.172, 0.1854], ["F", "8e", 0.2276, 0.6305, 0.6597], ["F", "8e", 0.3847, 0.1781, 0.5605]], "relaxed_in": "r²SCAN", "starting_structure": "a calculated one from the Materials Project"}, "values": {"conductivity_W_per_m_K": null}, "ground_state": {"method": "r²SCAN", "program": "dft", "energy_above_hull_meV_per_atom": 2, "magnetic_order": "none"}, "notes_on_the_results": {"notes": ["The conductivity isn't settled, since in displacements as large as thermal motion's at 600 K the cubic forces are 31.3% of the harmonic ones, and we trust force constants of the lattice at rest only up to 30%. The fitted force constants give no imaginary phonon.", "Its phonons' widths are on average 34.8% of their frequencies, counting none as over 100%, where we trust this perturbation theory only up to 8%. Without four-phonon scattering, whose calculated rates are unsure once they are so high, the mean width would be 18.3%. The solution itself came to 0.68 W/(m K), as a mean over directions. That and the figures below may be far off, and count as no values. In our tests, crystals that were too anharmonic mostly came out at 0.4 to 0.9 times their measured conductivities, but CuI at 4 times. The force constants were fitted to the forces in 36 randomly displaced supercells, with Born charges found by perturbation theory with r²SCAN.", "By direction, the solution came to 0.53 W/(m K) along a, 0.72 along b and 0.78 along c.", "The heat capacity is 2.31 MJ/(m³ K). In displacements as large as classical thermal motion's, the cubic forces are 31% of the harmonic ones. The strongest bonds set that figure, which says little of a loosely held atom. Over all the modes, most of which carry little heat, the phonons' widths are on average 34.8% of their frequencies, and would be 18.3% without four-phonon scattering. Four-phonon collisions make 43% of the scattering of those that carry the heat.", "Half of the heat is carried by phonons below 29 cm⁻¹, and nine tenths below 407, in a spectrum that reaches 575 and whose widest gap runs from 285 to 332. Half is carried by free paths of over 0.42 nm, in modes that hold 1.5% of the heat capacity. Half is carried by phonons that are faster than 1.2 km/s, and half by those that live longer than 0.53 ps. These medians follow whichever modes still carry the heat, so more scattering can raise them.", "By frequency, in steps of 50 cm⁻¹ from zero, the shares of the heat are 59, 9, 5, 6, 4, 2, 1, 3, 6 and 3%, with 2% above 500. By branch, counted from the lowest at each wavevector, the first 6 carry 17, 11, 14, 6, 4 and 2%, and the other 150 together 46%.", "These are the 8 modes with the largest shares of the heat on this mesh of 63 wavevectors, each with its number of equivalent wavevectors, its frequency, speed and lifetime, and their joint share: branch 3 at q = (1/7, 0, 0), ×2, 19 cm⁻¹, 1.8 km/s, 2.9 ps, 4.3%; branch 1 at q = (1/7, 1/3, 1/3), ×8, 18 cm⁻¹, 1.3 km/s, 1.3 ps, 3.2%; branch 4 at q = (1/7, 1/3, 1/3), ×8, 24 cm⁻¹, 1.5 km/s, 0.89 ps, 2.9%; branch 2 at q = (0, 1/3, 1/3), ×4, 17 cm⁻¹, 1.3 km/s, 1.7 ps, 2.8%; branch 3 at q = (0, 0, 1/3), ×2, 13 cm⁻¹, 2.5 km/s, 2.1 ps, 2.5%; branch 2 at q = (1/7, 0, 0), ×2, 14 cm⁻¹, 1.3 km/s, 2.9 ps, 2.5%; branch 1 at q = (0, 0, 1/3), ×2, 7 cm⁻¹, 1.4 km/s, 6.5 ps, 2.4%; branch 1 at q = (1/7, 0, 1/3), ×4, 11 cm⁻¹, 1.3 km/s, 1.7 ps, 2.4%. The modes nearest Γ also stand for the longer waves that the mesh misses, so their shares, and those of the lowest frequencies, depend on the mesh. The four-phonon rates are sampled at random, so the lifetime and share of a mode that is scattered mostly that way can be far off.", "It would be 9% higher without four-phonon scattering, the same with one isotope of each element, and the same by relaxation times. Tunnelling between modes gives 91% of it, or 0.61 W/(m K), which is left out of the shares of the heat above. In grains of 100 nm, whose walls scatter every phonon, it is 0.67 W/(m K), or 99% as much. That includes 0.61 W/(m K) of tunnelling, which was calculated again with the walls' scattering added to the modes' widths. Of the heat in those grains, tunnelling aside, half is carried below 29 cm⁻¹ and nine tenths below 407, and the lowest three branches carry 41%. With tunnelling, the conductivity within such a grain is 0.53 W/(m K) along a, 0.72 along b and 0.77 along c. Tunnelling isn't calculated again for the mean values without four-phonon scattering and with one isotope of each element, but is held at 0.61 W/(m K).", "By the fitted force constants, the lowest optical mode at Γ is 21 cm⁻¹, moving the atoms mostly along a, with 48% of its kinetic energy on Sn (40% on Sn2), 28% on Sb and 25% on F; and the lowest mode of the waves that double the cell, at q = (0, 0, 1/2), is 11 cm⁻¹, moving the atoms mostly along a, with 54% of its kinetic energy on Sn (37% on Sn2 and 17% on Sn1), 26% on F and 19% on Sb. Under 40 cm⁻¹ the fit can be off by tens of cm⁻¹, and can hide a weak instability. A mode can be low because its atoms are heavy, so these shares needn't show which atom is held most loosely.", "At 600 K its phonons are strongly damped. Heat then also shifts their frequencies, which is left out, and can change the value by a third or more.", "A separate calculation of its harmonic spectrum, by frozen waves, found no imaginary mode at its own wavevectors."]}, "run_times": {"this_property": ["Drawing of randomly displaced supercells: 4 s on 4 vCPUs (AMD EPYC).", "r²SCAN single point, 40 runs: from 18 s (156 atoms, 2 k-points) to 75 s (260 atoms, 2 k-points) on 16 vCPUs (AMD EPYC), summing to 25 min.", "r²SCAN DFPT permittivity and Born charges with their ground state (52 atoms, 12 k-points, further k-points of its own for the field's response): 75 s on 16 vCPUs (AMD EPYC).", "phono3py and FourPhonon, phonon Boltzmann transport with three-phonon scattering and randomly sampled four-phonon processes, after a fit of force constants to given forces (52 atoms, 63 three-phonon q-points): 12 min on 16 vCPUs (AMD EPYC).", "Together these used 10 vCPU-hours."]}}